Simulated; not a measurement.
{"formula": "Lu5Ge3", "space_group": "P6_3/mcm", "property": "relaxed structure and ground state", "method": {"name": "OFR2", "program": "VASP 6.6.1", "in_general": "The crystal is relaxed with density functional theory in VASP, a plane-wave PAW code, using OFR2, a meta-GGA functional that takes the density's Laplacian in place of the orbitals' kinetic energy, with spin. DFT starts from a learned potential's guess (PET-MAD or PET-OMat) where that lies near the starting structure, and from the starting structure too where the guess goes far. A few collinear magnetic orders are tried wherever a moment survives, and the relaxation keeps the starting symmetry unless such an order lowers it. All this is at 0 K, for perfectly ordered crystals, without zero-point energy, spin–orbit coupling, a Hubbard U or long-range dispersion forces. VASP gives the energies, forces and stresses, and our own optimiser moves the atoms and the cell, with the stress corrected for the finite cutoff. In our tests 14 of 17 magnets with up to four atoms gave a result, for 4 to 38 core-hours each, and most larger ones hadn't after three hours on 16 CPUs. Its stress missed its energy's slope by enough to move the volumes of elemental H, Mn and Fe by 4 to 5%, and its forces on Zr were noisy by up to 0.08 eV/Å. Two elements that it doesn't take here converged in it to energies that seem too low by over 0.1 eV per atom, and a compound could do the same.", "caveats": ["In our tests this functional took one or more elements, which it isn't run on, to energies that seem too low by over 0.1 eV per atom. A compound could do the same."]}, "structure": {"cell": {"a": 8.192, "c": 6.142}, "sites": [["Lu", "4d", "1/3", "2/3", 0], ["Lu", "6g", 0.241, 0, 0.25], ["Ge", "6g", 0.6063, 0, 0.25]], "relaxed_in": "OFR2", "starting_structure": "a calculated one from the Materials Project", "before_relaxation": {"space_group": "P6_3/mcm", "cell": {"a": 8.233, "c": 6.204}, "sites": [["Lu", "4d", "1/3", "2/3", 0], ["Lu", "6g", 0.2412, 0, 0.25], ["Ge", "6g", 0.6064, 0, 0.25]]}}, "values": {"volume_Å3_per_atom": 22.31, "density_g_per_cm3": 10.17, "formation_energy_eV_per_atom": -0.841, "band_gap_eV": 0.0, "magnetic_order": "none"}, "notes_on_the_results": {"notes": ["Relaxed Lu₅Ge₃: space group P6_3/mcm, 16 atoms in the primitive cell, 22.31 Å³ per atom, 10.17 g/cm³", "Neighbours: Lu1 has 6 Ge at 2.95 Å and 8 Lu (2 at 3.07 and 6 at 3.53 Å). Lu2 has 5 Ge (2 at 2.82, 1 at 2.99 and 2 at 3.32 Å) and 10 Lu (2 at 3.42, 4 at 3.53 and 4 at 3.65 Å). Ge has 9 Lu at 2.82 to 3.32 Å. The shortest Ge–Ge distance is 3.53 Å.", "Formation energy: −0.841 eV per atom, from hcp Lu (space group P6_3/mmc) and Ge (space group Fd-3m).", "Magnetism: no moments. No lower state came from starting with parallel spins.", "Band gap (OFR2): none, so it is a metal. The density of states at the Fermi level, averaged over about 0.1 eV, is 0.46 per eV per atom."]}, "run_times": {"this_calculation": ["VASP, OFR2 single point, 3 runs (16 atoms): from 6.5 min (3×3×3 k-mesh, spin-polarised, light settings) to 15 min (80 k-points, spin-polarised, light settings) on 16 vCPUs (AMD EPYC), summing to 32 min.", "VASP, OFR2 single point (16 atoms, 80 k-points, light settings): 12 min on 4 vCPUs (AMD EPYC).", "The learned potential PET-OMat, finite-difference Hessian to precondition DFT's relaxation (16 atoms): 10 s on 4 vCPUs (Intel Xeon).", "VASP, OFR2 relaxation (16 atoms, 80 k-points, 4 steps): 26 min on 16 vCPUs (AMD EPYC).", "VASP, OFR2 single point with band energies (16 atoms, 175 k-points, bands at 64 k-points): 25 min on 16 vCPUs (AMD EPYC).", "Together these used 23 vCPU-hours."]}}